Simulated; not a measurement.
{"formula": "Sc4GeAsSe2", "space_group": "P2/m", "property": "relaxed structure and formation energy", "method": {"name": "r²SCAN", "program": "dft", "known_error": "On compounds other than oxides and halides in our tests, it missed measured formation enthalpies by 0.06 eV per atom and volumes by 1.6% on average. Its competing phases and elements may have used any of our builds. Put on one zero, their energies agreed within 0.13 meV per atom in nine of ten, but about one magnetic run in fifty ended in another state."}, "notes": ["A learned potential took the relaxation's first steps, and DFT finished it. No distortion of lower symmetry was looked for, except any that an order of spins or orbitals brings, so the crystal may be unstable against one.", "The hull is built from a list of measured and predicted phases of these elements, in the same method. Most of those were relaxed by a learned potential and then loosely by DFT, which in a few left the potential's cell as it was.", "In our tests the cohesive energies of 22 transition metals missed by 0.4 eV per atom on average, and a compound carries its elements' errors in proportion.", "The states at the Fermi level are averaged over about 0.1 eV.", "A label such as Sc1 counts that element's sites, in the structure's order.", "The formation energy is relative to hcp Sc (ferromagnetic in r²SCAN, unlike the real metal; the moments lower that metal by about 40 meV per Sc atom), diamond Ge, black As (not its usual form) and trigonal Se.", "Our list of phases has no other structure of this formula, so none was compared."], "values": {"formation_energy_eV_per_atom": -1.611, "energy_above_hull_meV_per_atom": 0, "cohesive_energy_eV_per_atom": 5.1, "band_gap_eV": 0.0, "states_at_fermi_level_per_eV_per_atom": 0.25, "unenhanced_sommerfeld_coefficient_mJ_per_K2_per_mol_of_atoms": 0.59, "density_g_per_cm3": 4.87, "volume_Å3_per_atom": 20.69, "magnetic_order": "none", "dimensions_of_bonding": 3, "is_polar": false, "nearest_neighbours_Å": {"Sc–Ge": 2.67, "Sc–As": 2.7, "Sc–Se": 2.78}, "neighbours": {"Sc1": "1 Ge at 2.67 Å, 2 As at 2.70 Å and 3 Se (2 at 2.79 and 1 at 2.82 Å)", "Sc2": "2 Ge at 2.69 Å, 1 As at 2.71 Å and 3 Se (1 at 2.78 and 2 at 2.80 Å)", "Ge": "6 Sc (2 at 2.67 and 4 at 2.69 Å) [octahedron]", "As": "6 Sc (4 at 2.70 and 2 at 2.71 Å)", "Se1": "6 Sc (2 at 2.78 and 4 at 2.79 Å)", "Se2": "6 Sc (4 at 2.80 and 2 at 2.82 Å)"}, "shortest_distances_of_other_pairs_Å": {"Sc–Sc": 3.73, "Ge–Ge": 3.87}, "lowest_mixture_of_other_formulas": [{"formula": "Sc3GeSe2", "space_group": "Immm", "share_of_atoms": 0.675, "formation_energy_eV_per_atom": -1.603, "structure_is_from": "OQMD"}, {"formula": "Sc6As5Se", "space_group": "C2/m", "share_of_atoms": 0.3, "formation_energy_eV_per_atom": -1.673, "structure_is_from": "Alexandria"}, {"formula": "ScGe", "space_group": "Cmcm", "share_of_atoms": 0.025, "formation_energy_eV_per_atom": -0.895, "structure_is_from": "the Materials Project"}], "energy_above_that_mixture_meV_per_atom": -5}, "structure": {"cell": {"a": 6.704, "b": 3.875, "c": 6.75, "beta": 109.31}, "sites": [["Sc", "2m", 0.2519, 0, 0.7647], ["Sc", "2n", 0.2428, 0.5, 0.2362], ["Ge", "1a", 0, 0, 0], ["As", "1e", 0.5, 0.5, 0], ["Se", "1f", 0, 0.5, 0.5], ["Se", "1g", 0.5, 0, 0.5]], "relaxed_in": "r²SCAN", "before_relaxation": {"source": "a calculated one from the Alexandria database", "space_group": "P2/m", "cell": {"a": 6.725, "b": 3.881, "c": 6.76, "beta": 109.28}, "sites": [["Sc", "2m", 0.2519, 0, 0.7634], ["Sc", "2n", 0.2439, 0.5, 0.2378], ["Ge", "1a", 0, 0, 0], ["As", "1e", 0.5, 0.5, 0], ["Se", "1f", 0, 0.5, 0.5], ["Se", "1g", 0.5, 0, 0.5]]}}, "notes_on_the_results": {"notes": ["Through its 2 As and 3 Se, Sc1 shares edges with 8 Sc, and corners with 9 Sc (Sc–As/Se–Sc 87 to 180°). Through its 1 As and 3 Se, Sc2 shares edges with 5 Sc, and corners with 10 Sc (Sc–As/Se–Sc 87 to 180°). That count leaves out Ge.", "No lower state came from starting with parallel spins."]}, "run_times": {"relaxation_and_ground_state": ["The learned potential PET-MAD, first guess at the structure, which DFT may not use (8 atoms): 16 s on 4 vCPUs (AMD EPYC).", "r²SCAN single point, 2 runs (8 atoms): 12 s (224 k-points, light settings) and 13 s (54 k-points, spin-polarised) on 4 vCPUs (AMD EPYC).", "r²SCAN single point, 3 runs (8 atoms): from 7 s (224 k-points, spin-polarised, light settings) to 15 s (560 k-points) on 16 vCPUs (AMD EPYC), summing to 34 s.", "r²SCAN relaxation (8 atoms, 240 k-points, 5 steps): 11 s on 16 vCPUs (AMD EPYC).", "r²SCAN single point with band energies (8 atoms, 250 k-points, bands at 384 k-points): 13 s on 16 vCPUs (AMD EPYC).", "Together these used 18 vCPU-minutes."]}}